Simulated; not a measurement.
{"formula": "Rh2Al5", "space_group": "P6_3/mmc", "property": "pair of antisites", "of": {"defect": "Al and Rh on each other's sites", "charge": 0}, "method": {"name": "r²SCAN supercell, relaxed in a fixed cell", "program": "dft", "known_error": "It wasn't checked against measurement; in seven tests a larger cell changed it by up to 0.34 eV, and may change it by more where the two atoms aren't neighbours or leave their sites."}, "notes": ["Two nearby atoms of unlike elements, from among Al and Rh, were exchanged in a supercell of 84 atoms that repeats every 11.1 Å, and all atoms were relaxed in the fixed cell.", "An element's sites are numbered in the order in which the structure lists them."], "structure": {"cell": {"a": 7.898, "c": 7.837}, "sites": [["Rh", "2c", "1/3", "2/3", 0.25], ["Rh", "6h", 0.8702, 0.7404, 0.25], ["Al", "2a", 0, 0, 0], ["Al", "6h", 0.5282, 0.0564, 0.25], ["Al", "12k", 0.192, 0.384, 0.0596]], "relaxed_in": "r²SCAN", "starting_structure": "a calculated one from the Materials Project"}, "values": {"energy_to_exchange_two_nearby_atoms_eV": 1.67}, "ground_state": {"method": "r²SCAN", "program": "dft", "energy_above_hull_meV_per_atom": 0, "magnetic_order": "none"}, "notes_on_the_results": {"notes": ["The cheapest pair is Al3–Rh2 (2.57 Å), whose exchange takes 1.67 eV.", "The mean distance to the atoms that were nearest to each site goes from 2.56 to 2.59 Å with Rh on Al3's site and from 2.64 to 2.68 Å with Al on Rh2's site. The distances that shorten by 0.4 Å or more, to under 3.6 Å, are 2 Al–Rh from 3.09 to 2.60 Å.", "A learned potential (PET-OMat) gave DFT its first guesses, and found no other low minimum by pushing the atoms around this pair, leaving aside any in which it goes back. Also relaxed: Al2–Rh2 (2.46 Å), 0.61 eV higher; Al3–Rh2 (2.76 Å), 0.91 eV higher; Al1–Rh2 (2.64 Å), 1.07 eV higher; Al3–Rh1 (2.44 Å), 1.19 eV higher. Further pairs were relaxed only with that potential, which puts Al2–Rh1 (2.67 Å) and Al1–Rh1 (4.96 Å) higher, though it can misrank them."]}, "run_times": {"this_property": ["The learned potential PET-OMat, relaxations of a supercell with an antisite pair (84 atoms, 7 defect positions): 23 s on 16 vCPUs (Intel Xeon).", "r²SCAN relaxation in a fixed cell, 6 runs (84 atoms, 3×3×3 k-mesh, 4 steps): 5.0 to 20 min each on 16 vCPUs, summing to 67 min.", "r²SCAN single point, 12 runs: from 4.3 min (28 atoms, 525 k-points) to 41 min (84 atoms, 175 k-points) on 16 vCPUs, summing to 2.4 h.", "r²SCAN single point (28 atoms, 81 k-points): 32 s on 4 vCPUs (Intel Xeon).", "Together these used 56 vCPU-hours.", "Its runs, timed or not, include those on the perfect crystal."]}}